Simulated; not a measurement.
{"property": "formation energy and charge levels of a defect in a 2D semiconductor or insulator", "host": "monolayer SnSe₂ (1T)", "formula": "SnSe2", "defect": "an adatom of Co", "symbol": "Co_ad", "series": ["Adatoms on monolayer SnSe₂, with what is put in changing", "Monolayers with Co as an adatom, with the host changing"], "method": "Plane-wave PAW DFT in our DFT code, on a free-standing monolayer that repeats only in its plane, with no symmetry and no vibrations. r²SCAN+rVV10 made 88 rough relaxations in a cell of 36 sites at one k-point, from different sites, remade bonds, random moves and net spins, and from the lowest neutral shapes among 120 relaxations in a learned potential. The search had no starts from the learned potential PET-MAD. In 3,051 other cases its starts gave a neutral form over 0.1 eV (4% of a typical gap) below the other first starts' in 1.0%, and such a form of another defect in 2.4%. That test covered only neutral states. r²SCAN+rVV10 relaxed the lowest few at each charge in the main cell of 108 sites at Γ, and HSE06, which has no dispersion here, relaxed the lowest few of those, and each charge's shape at the next. r²SCAN+rVV10 also tried HSE06's lowest. rev-vdW-DF2 relaxed only r²SCAN+rVV10's lowest, or failing that HSE06's. Each of these three functionals has its own lattice, which is held. Forces were brought under 0.025 eV/Å. The charges from −2 to +2 were tried. The screened hybrid is a single point on HSE06's structure. It is r²SCAN with a share of exact exchange that follows the sheet's calculated screening, from 10% at short range to 100% at long range. Spin–orbit coupling is only in the values that name it, which are single points with any moment along the normal. Each listed charge's lowest state in the main cell was tested by our DFT code's search for lower electronic states. A charged cell is corrected to a lone defect by our own form of the dielectric-slab correction (after Komsa and others, Phys. Rev. X 4, 031044), with r²SCAN+rVV10's static polarisabilities and the far atoms' potentials.", "lab_check_and_known_error": "This kind missed its lab check for levels, sites and ionisation energies, and passed it for the type of doping. The levels were measured by tunnelling in Mo and W dichalcogenides on substrates, while these sheets are free, and are themselves uncertain by 0.1 to 0.35 eV. With spin–orbit shifts added, HSE06's one-electron levels missed 21 measured depths by 0.30 eV on average (14% of the gap, against a mark of 10%), mostly by being shallower, and ordered 87% of clearly different pairs rightly. Its charge transition levels missed 12 by 0.29 eV (15%), the screened hybrid's by 0.27 (14%), and both ordered only 55% rightly. HSE06 had the measured type of doping in 24 of 26 cases, and the site, shape or spin in 10 of 14, some of them measured on thicker crystals, and two hosts' ionisation energies missed by 3% on average. Before doubtful measurements were set aside those were 25 of 29, 10 of 15 and, for three hosts, 6%. No formation energy was checked against a measurement. In r²SCAN+rVV10, and mostly in Mo and W dichalcogenides, a cell about twice as large moved formation energies and levels by 0.02 eV on average (under 1% of the mean energy or gap), though a shallow carrier's can move by 0.2. In that functional VASP repeated 49 formation energies to 0.02 eV on average (0.7% of their mean size), and 99 levels to under 0.01 eV (0.3% of the gap). In 59 cases from across this kind, a search with three times the starts found an HSE06 state that was over 0.1 eV lower (4% of a typical gap) at 10 of 195 charges, by up to 0.85 eV, though at none in a Mo or W dichalcogenide.", "definitions": "A defect counts as named while its guests stay near their sites and no other atom leaves its own by most of a bond. Other defects of the same atoms, such as swaps, weren't searched in full. Charge transition levels are thermodynamic, between the lowest shapes and spins found at each charge, and include the weakly screened energy of charging a sheet in vacuum. Of the band gaps, only the screened hybrid's and G₀W₀'s have that energy too, so a level just beyond another method's edge (a negative depth) can be inside a free sheet's gap. The screened hybrid's depths can be a few tenths of an eV too large, as its gap is mostly wider than G₀W₀'s and lacks spin–orbit coupling. A substrate or a dielectric would narrow the gap, and make donors and acceptors shallower. A carrier spreads over the cell if its mean weight on the outer half of the atoms is over 60% of that on all. A charge that is only such a carrier isn't counted, and a method that doesn't hold a charge has no value for its levels. A defect that is positive at mid-gap acts as a donor, and one that is negative as an acceptor, while a neutral one may still be a deep trap. There two charges are given where a level lies within 0.1 eV, and a neutral defect's spread carrier counts as given up. The screening length is 2π times the in-plane polarisability. One-electron levels are Kohn–Sham eigenvalues above that method's valence band, aligned by the far atoms with no charge correction. They're among the ten bands on either side of the last filled one, less those that spread over the cell. Without spin or spin–orbit coupling each holds two electrons. HSE06's solid reservoirs have r²SCAN+rVV10's cells, which are scaled to its own minimum unless they hold layers, chains or molecules. In a limit that is rich in one of the host's elements, the monolayer sets the other's, and no further compound is considered. A method in which the monolayer is unstable against its elements has no such limits. Heights count from the bent sheet, and nearest atoms are in Å from the defect's middle, with z along the normal. Moments are Hirshfeld's. A small v is a vacancy.", "notes": ["The functionals differ over magnetic metals, and HSE06 suits them least, so formation energies from metallic Co are less sure, though the levels don't rest on that. In HSE06, r²SCAN+rVV10 and rev-vdW-DF2 that metal has 2.0, 1.7 and 1.6 μB, and a cohesion of 3.2, 4.9 and 5.2 eV an atom.", "Co_ad(+2) is counted, in r²SCAN+rVV10 and the runs that start from it, with another shape. There: One Co lies 0.21 Å beyond the sheet's outer plane of atoms, in line with a site of Sn along the normal, with 3 Se at 2.24, 2.28 and 2.30 Å and 1 Sn at 2.50 Å. Of the host's atoms, these have drawn apart: Se–Sn from 2.71 to 3.30 Å, Se–Sn from 2.71 to 3.34 Å and Se–Sn from 2.71 to 3.38 Å.", "At the charge -1, HSE06 didn't hold a further electron at the defect.", "At the charge -2, HSE06 didn't hold a further electron at the defect."], "host_values": {"lattice_constants_Å": {"HSE06": [3.823], "r²SCAN+rVV10": [3.815], "rev-vdW-DF2": [3.848]}, "bonds_in_HSE06_Å": {"Sn–Se": [2.7]}, "band_gap_eV": {"HSE06": 1.52, "screened hybrid": 2.36, "r²SCAN+rVV10": 1.1, "rev-vdW-DF2": 0.71, "r²SCAN+rVV10 with spin–orbit coupling": 1.08, "G₀W₀ from r²SCAN, on HSE06's structure": 2.19}, "valence_band_from_the_vacuum_eV": {"HSE06": -6.58, "screened hybrid": -7.05, "r²SCAN+rVV10": -6.34, "rev-vdW-DF2": -6.17, "r²SCAN+rVV10 with spin–orbit coupling": -6.29}, "static_screening_length_in_r²SCAN+rVV10_Å": 57.8, "carriers_trapped_by_the_perfect_sheet": {"about": "In the same cells and methods, the sheet with no defect was searched for a pair of holes or of electrons that traps itself, from joined atoms and broken bonds, and in HSE06 for a single carrier, from a few distortions. A positive depth means that they are lower trapped than in the band, and a negative one that the state is metastable. No barrier to trapping was calculated, and none of this was checked against a measurement.", "states": [{"carriers": "two holes", "structure_in_HSE06": "Of the host's atoms, these have drawn together: Se–Se from 3.82 to 2.39 Å. Of the host's atoms, these have drawn apart: Se–Sn from 2.70 to 3.85 Å (×2). The sheet bends by 0.2 Å across the cell.", "transition": "(+2/0)", "above_the_valence_band_eV": {"HSE06": -0.08, "screened hybrid": 0.24, "r²SCAN+rVV10": -0.44}}]}, "formation_energy_eV_per_formula_unit": {"HSE06": -1.22, "r²SCAN+rVV10": -1.11, "rev-vdW-DF2": -0.81}}, "formation_energy_when_neutral_eV": {"caution": "Some of these results are doubtful; see the notes after them.", "from hcp Co": {"HSE06": -0.02, "r²SCAN+rVV10": 0.7, "rev-vdW-DF2": 0.54}, "notes_on_the_results": {"caution": ["At the charge 0 the adatom has sunk in and pushed the atom under it towards the other face, nearly as a split interstitial, so this isn't a plain adatom's value. In rev-vdW-DF2 a carrier spreads over the cell, unlike in HSE06."]}}, "energy_released_as_the_free_neutral_atom_joins_the_sheet_eV": {"HSE06": 3.26, "r²SCAN+rVV10": 4.2, "rev-vdW-DF2": 4.63}, "charge_with_the_Fermi_level_at_mid_gap": {"HSE06": "+1", "screened hybrid": "+1", "r²SCAN+rVV10": "+1", "rev-vdW-DF2": "+1"}, "charges_stable_within_the_gap": {"HSE06": [1, 0], "screened hybrid": [1, 0]}, "charge_transition_levels": [{"transition": "(+2/+1)", "caution": "Some of these results are doubtful; see the notes after them.", "from_the_vacuum_eV": {"HSE06": -6.93, "screened hybrid": -7.19, "r²SCAN+rVV10": -6.96, "rev-vdW-DF2": -6.91, "r²SCAN+rVV10 with spin–orbit coupling": -6.95}, "above_the_valence_band_eV": {"HSE06": -0.35, "screened hybrid": -0.14, "r²SCAN+rVV10": -0.62, "rev-vdW-DF2": -0.73, "r²SCAN+rVV10 with spin–orbit coupling": -0.65}, "below_the_conduction_band_eV": {"HSE06": 1.88, "screened hybrid": 2.5, "r²SCAN+rVV10": 1.73, "rev-vdW-DF2": 1.44, "r²SCAN+rVV10 with spin–orbit coupling": 1.73}, "notes_on_the_results": {"caution": ["At the charge +1 the adatom has sunk in and pushed the atom under it towards the other face, nearly as a split interstitial, so this level may join two forms. In HSE06 and the screened hybrid the perfect sheet's own level for trapped holes is deeper than this one or within 0.2 eV of it, so in this step the defect holds them little better, if at all. At the charge +2, r²SCAN+rVV10 has another shape or spin than HSE06, and rev-vdW-DF2 starts from that."]}}, {"transition": "(+1/0)", "caution": "Some of these results are doubtful; see the notes after them.", "from_the_vacuum_eV": {"HSE06": -5.69, "screened hybrid": -5.68, "r²SCAN+rVV10": -5.67, "rev-vdW-DF2": -5.79, "r²SCAN+rVV10 with spin–orbit coupling": -5.66}, "above_the_valence_band_eV": {"HSE06": 0.88, "screened hybrid": 1.36, "r²SCAN+rVV10": 0.66, "rev-vdW-DF2": 0.38, "r²SCAN+rVV10 with spin–orbit coupling": 0.64}, "below_the_conduction_band_eV": {"HSE06": 0.64, "screened hybrid": 1.0, "r²SCAN+rVV10": 0.44, "rev-vdW-DF2": 0.33, "r²SCAN+rVV10 with spin–orbit coupling": 0.44}, "notes_on_the_results": {"caution": ["At the charges +1 and 0 the adatom has sunk in and pushed the atom under it towards the other face, nearly as a split interstitial, so this isn't a plain adatom's value. In rev-vdW-DF2 a carrier spreads over the cell, unlike in HSE06."]}}], "agreement_of_the_methods": "HSE06, r²SCAN+rVV10 and rev-vdW-DF2 disagree on the sign of the formation energy from the elements, and span 0.72 eV, or 103% of the largest. HSE06, screened hybrid, r²SCAN+rVV10 and rev-vdW-DF2 agree on its charge at mid-gap. From the vacuum, the 4 functionals' (+2/+1) levels span 0.28 eV, or 18% of HSE06's gap. From the vacuum, the 4 functionals' (+1/0) levels span 0.12 eV, or 8% of HSE06's gap.", "states": [{"charge": 2, "method": "HSE06", "net_spin_μB": 3, "structure": "One Co lies 0.65 Å beyond the sheet's outer plane of atoms, in a hollow, with 3 Se at 2.37 (×2) and 2.39 Å and 1 Sn at 3.17 Å. Of the host's atoms, these have drawn apart: Se–Sn from 2.70 to 3.87 Å and Se–Sn from 2.70 to 3.88 Å. The sheet bends by 0.3 Å across the cell.", "largest_moments_μB": ["Co 2.62", "Se 0.09", "Se 0.06", "Se 0.06"], "Bader_charges_e": ["Co +0.87"], "one_electron_levels_in_the_gap_eV": {"HSE06": [], "r²SCAN+rVV10 with spin–orbit coupling": ["0.44: empty", "0.68: empty", "0.77: empty", "0.82: empty"]}, "charge_correction_eV": 2.3, "nearest_atoms": ["Co 0.00 0.00 2.12", "Se 2.19 -0.87 1.84", "Se -2.19 -0.87 1.84", "Se 0.00 2.19 1.14", "Sn 0.00 0.63 -0.99", "Se 0.00 -1.88 -1.37", "Sn 1.97 -3.03 0.26", "Sn -1.98 -3.03 0.26", "Se 0.00 -4.08 1.74"], "next_states_found": [{"higher_by_eV": {"HSE06": 0.11}, "net_spin_μB": 3, "structure": "One Co lies 0.86 Å beyond the sheet's outer plane of atoms, in line with a site of Sn along the normal, with 3 Se at 2.36 and 2.41 (×2) Å and 1 Sn at 2.98 Å. Of the host's atoms, these have drawn apart: Se–Sn from 2.70 to 3.76 Å. The sheet bends by 0.3 Å across the cell."}]}, {"charge": 1, "method": "HSE06", "net_spin_μB": 2, "structure": "One Co lies 0.35 Å beyond the sheet's outer plane of atoms, in line with a site of Sn along the normal, with 3 Se at 2.37 Å and 1 Sn at 2.50 Å. Of the host's atoms, these have drawn apart: Se–Sn from 2.70 to 3.28 Å (×2) and Se–Sn from 2.70 to 3.29 Å.", "largest_moments_μB": ["Co 2.18", "Sn -0.12"], "Bader_charges_e": ["Co +0.59"], "one_electron_levels_in_the_gap_eV": {"HSE06": ["1.31: up, empty, 62% on Se, 32% on Sn, 6% on Co"], "r²SCAN+rVV10 with spin–orbit coupling": ["0.02 (×2): filled", "0.93: empty"]}, "charge_correction_eV": 0.58, "nearest_atoms": ["Co 0.00 0.00 1.85", "Se 0.00 2.36 1.63", "Se 2.05 -1.18 1.64", "Se -2.05 -1.18 1.63", "Sn -0.01 0.00 -0.65"], "next_states_found": [{"higher_by_eV": {"HSE06": 0.7}, "net_spin_μB": 4, "structure": "One Co lies 0.40 Å beyond the sheet's outer plane of atoms, in line with a site of Sn along the normal, with 3 Se at 2.36 (×2) and 2.38 Å and 1 Sn at 2.68 Å. Of the host's atoms, these have drawn apart: Se–Sn from 2.70 to 3.36 Å (×2) and Se–Sn from 2.70 to 3.51 Å."}]}, {"charge": 0, "method": "HSE06", "net_spin_μB": 3, "structure": "One Co lies 0.33 Å beyond the sheet's outer plane of atoms, in line with a site of Sn along the normal, with 3 Se at 2.42 Å and 1 Sn at 2.53 Å. Of the host's atoms, these have drawn apart: Se–Sn from 2.70 to 3.38 Å and Se–Sn from 2.70 to 3.39 Å (×2).", "largest_moments_μB": ["Co 2.41"], "Bader_charges_e": ["Co +0.66"], "one_electron_levels_in_the_gap_eV": {"HSE06": ["0.94: up, filled, 62% on Se, 30% on Sn, 8% on Co"], "r²SCAN+rVV10 with spin–orbit coupling": ["0.07 (×2): filled", "0.10: filled", "0.85: filled"]}, "nearest_atoms": ["Co 0.00 0.00 1.83", "Se 0.00 2.41 1.67", "Se 2.09 -1.21 1.67", "Se -2.09 -1.21 1.67", "Sn 0.00 0.00 -0.70"], "next_states_found": [{"higher_by_eV": {"HSE06": 0.38}, "net_spin_μB": 1, "structure": "One Co lies 0.15 Å beyond the sheet's outer plane of atoms, in line with a site of Sn along the normal, with 3 Se at 2.36 Å and 1 Sn at 2.44 Å. Of the host's atoms, these have drawn apart: Se–Sn from 2.70 to 3.31 Å, Se–Sn from 2.70 to 3.44 Å and Se–Sn from 2.70 to 3.45 Å."}]}], "lowest_neutral_shapes_of_the_search": [{"method": "r²SCAN+rVV10, roughly, in the small cell", "above_the_lowest_eV": 0.0, "net_spin_μB": 1, "structure": "One Co lies 0.08 Å beyond the sheet's outer plane of atoms, in line with a site of Sn along the normal, with 3 Se at 2.29 Å and 1 Sn at 2.39 Å. Of the host's atoms, these have drawn apart: Se–Sn from 2.71 to 3.32 Å, Se–Sn from 2.71 to 3.39 Å and Se–Sn from 2.71 to 3.40 Å."}, {"method": "r²SCAN+rVV10, roughly, in the small cell", "above_the_lowest_eV": 1.28, "net_spin_μB": 3, "structure": "One Co lies 1.17 Å beyond the sheet's outer plane of atoms, in line with a site of Se on the sheet's far side along the normal, with 3 Se at 2.35 and 2.38 (×2) Å."}], "run_times": ["r²SCAN+rVV10 single point in our DFT code (36 atoms): 18 s on 4 vCPUs (AMD EPYC).", "r²SCAN+rVV10 rough relaxations of the search, up to eight in turn, in our DFT code, 18 runs (37 atoms): 127 to 4,528 s each on 4 vCPUs (AMD EPYC 9755).", "relaxations with a learned potential, and not DFT (37 atoms): 9 s on one shared H100.", "r²SCAN+rVV10 single point in our DFT code, 5 runs (108 to 109 atoms): 64 to 403 s each on 16 vCPUs (AMD EPYC, AMD EPYC 9755).", "r²SCAN+rVV10 relaxation in our DFT code, 14 runs (109 atoms): 305 to 1,470 s each on 16 vCPUs (AMD EPYC 9755).", "HSE06 single point in our DFT code (108 atoms): 14 s on one H200.", "HSE06 relaxation in our DFT code, 14 runs (109 atoms): 19 to 82 s each on one H100.", "HSE06 search for a lower electronic state in our DFT code, 3 runs (109 atoms): 51 to 90 s each on one H100.", "r²SCAN+rVV10 search for a lower electronic state in our DFT code, 3 runs (109 atoms): 1,057 to 2,043 s each on 16 vCPUs (AMD EPYC 9755).", "screened hybrid single point in our DFT code (108 atoms): 58 s on one H200.", "screened hybrid single point with a search for a lower electronic state in our DFT code, 3 runs (109 atoms): 205 to 280 s each on one H100.", "rev-vdW-DF2 single point in our DFT code (108 atoms): 47 s on 16 vCPUs (AMD EPYC).", "rev-vdW-DF2 relaxation with a search for a lower electronic state in our DFT code, 3 runs (109 atoms): 496 to 671 s each on 16 vCPUs (AMD EPYC 9755).", "r²SCAN+rVV10 spin–orbit single point in our DFT code (108 atoms): 20 s on one H200.", "r²SCAN+rVV10 spin–orbit single point with a search for a lower electronic state in our DFT code, 3 runs (109 atoms): 53 to 175 s each on one H100."]}